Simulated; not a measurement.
{"formula": "I4Cl", "space_group": "P1", "property": "orbital make-up of the electronic states", "method": {"name": "r²SCAN+rVV10, with Löwdin's projections of the states", "program": "our DFT code", "known_error": "In our tests on 61 crystals, our DFT code and VASP agreed within 0.05 eV on a centre and 1 point on a share nine times in ten, but another choice of orbitals often changes a share by 10 to 60% of itself, and typically moves a centre by 0.1 eV, or by 0.3 for an early metal's d and 0.7 for a metal's p."}, "notes": ["Our DFT code projects the states on free atoms' orbitals, made orthogonal by Löwdin's method, and our own script averages over energy, so counts and shares are approximate.", "A shell's centre is the mean energy of the middle 80% of its filled states, over all its element's atoms, and its marks are the means around their 10% and 90% points. Its count includes its share of the bonds, so a formally empty shell has one too.", "Energies are from the valence-band top, and states are counted down to −17 eV. A shell may have gaps between its marks, so its centre is a mean and needn't be a level. Weight in a distant band can pull a mark far out, and the centre too.", "The shares of the highest filled and the lowest empty state are means over any states that are degenerate with them. Those within 0.3 eV can differ, since a flatter band nearby can outweigh that state.", "The rest of the states lies in shells that aren't named, such as most elements' outer s, or in no orbital, as between the atoms.", "These states are calculated without spin–orbit coupling, which would split I 5p.", "The remaining notes are on the crystal's structure and ground state.", "With spin–orbit coupling a gap in r²SCAN+rVV10 is usually too narrow, so it needn't be nearer the real one than the gap without."], "caution": "The crystal's structure or ground state is in some doubt; see the notes after the results.", "structure": {"cell": {"a": 4.463, "b": 7.415, "c": 13.484, "alpha": 66.09, "beta": 84.81, "gamma": 87.69}, "sites": [["I", "1a", 0, 0, 0], ["I", "1a", 0.2746, 0.4025, -0.0913], ["I", "1a", 0.0467, 0.5709, 0.6998], ["I", "1a", -0.1777, 0.7826, 0.4804], ["I", "1a", 0.2992, 0.2704, 0.3034], ["I", "1a", 0.6091, 0.5126, 0.3962], ["I", "1a", 0.6639, 0.1257, 0.1645], ["I", "1a", 0.575, 1.159, 0.6251], ["Cl", "1a", -0.2381, 0.6716, 0.0784], ["Cl", "1a", 0.5344, -0.0962, 0.8069]], "relaxed_in": "r²SCAN+rVV10", "starting_structure": "a calculated one from the Alexandria database"}, "values": {"filled_shells": {"I 5p": {"electrons_per_atom": 4.9, "centre_eV": -2.18, "lower_mark_eV": -4.8, "upper_mark_eV": -0.4}, "Cl 3p": {"electrons_per_atom": 5.4, "centre_eV": -2.36, "lower_mark_eV": -4.8, "upper_mark_eV": -0.7}}, "shares_within_0.3_eV_of_the_valence_band_top_percent": {"I 5p": 87, "Cl 3p": 12, "the rest": 1}, "shares_within_0.3_eV_of_the_conduction_band_bottom_percent": {"I 5p": 93, "Cl 3p": 2, "the rest": 5}, "shares_of_the_highest_filled_state_percent": {"I 5p": 91, "Cl 3p": 8, "the rest": 1}, "shares_of_the_lowest_empty_state_percent": {"I 5p": 93, "Cl 3p": 1, "the rest": 6}}, "ground_state": {"method": "r²SCAN+rVV10", "program": "our DFT code", "energy_above_hull_meV_per_atom": 40, "magnetic_order": "none"}, "notes_on_the_results": {"notes": ["The remaining notes are on the crystal's structure and ground state.", "The crystal's relaxation moved far from the starting structure.", "At its size, the gap in r²SCAN+rVV10 is typically 20 to 40% too narrow, by our tests, and can be under half the real one."]}, "run_times": {"this_property": ["Our DFT code, r²SCAN+rVV10 single point with density of states (10 atoms, 72 k-points, 520-point k-mesh for the density of states): 3.4 min on 16 vCPUs (Intel Xeon)."]}}